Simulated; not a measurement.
{"formula": "Ho3Pt", "space_group": "Pnma", "property": "electric field gradients and quadrupole couplings", "method": {"name": "r²SCAN", "program": "our DFT code", "known_error": "These runs use our DFT code's usual PAW data, as the ground state did."}, "notes": ["The gradients are for atoms at rest. Vzz is the tensor's principal value of largest size. A site's number counts its element's sites in the structure's order.", "Spin–orbit coupling is left out, which can move the gradients at and beside Pt. In our tests it moved some heavy elements' by next to nothing, and Bi's in Bi₂Se₃ by over half.", "We haven't compared a gradient at Pt with measurement, so the known error doesn't cover it.", "The gradients are those of the magnetic state, whose order, uneven filling of the orbitals or slight distortion can give a site a gradient or an asymmetry that the structure's symmetry forbids. Where it makes a site's atoms differ, the largest is given.", "In our tests on five metals of lanthanides with 4f in the core, each relaxed in both codes, our DFT code's and VASP's gradients at atoms other than the lanthanide and Pt differed by up to a quarter, and small ones and their asymmetries by more.", "The remaining notes are on the crystal's structure and ground state.", "Ho is calculated as trivalent, with its 4f electrons held in the core, so their moment and levels are left out. Its PAW file is pslibrary's, regenerated with an added f projector that was set by agreement with VASP.", "The ground state's values with spin–orbit coupling are our DFT code's without it, plus the changes that VASP finds in r²SCAN, since our DFT code can't add it with our PAW files that hold 4f electrons in the core."], "caution": "The crystal's structure or ground state is in some doubt; see the notes after the results.", "values": {"sites": {"Ho1": {"Vzz_1e21_V_per_m2": null}, "Ho2": {"Vzz_1e21_V_per_m2": null}, "Pt": {"Vzz_1e21_V_per_m2": 28.3, "asymmetry": 0.55, "Vzz_axis": "along a"}}}, "structure": {"cell": {"a": 6.99, "b": 9.566, "c": 6.412}, "sites": [["Ho", "4c", 0.0271, 0.25, 0.1336], ["Ho", "8d", 0.1754, 0.0622, 0.6802], ["Pt", "4c", 0.3846, 0.25, 0.9482]], "relaxed_in": "r²SCAN", "starting_structure": "a calculated one from the Materials Project"}, "ground_state": {"method": "r²SCAN", "program": "our DFT code", "energy_above_hull_meV_per_atom": null, "magnetic_order_without_4f_moments": "ferromagnetic", "kind_of_order_is_decided_in_this_method": false}, "notes_on_the_results": {"notes": ["In 10²¹ V/m², Vzz comes out as −13.8 (asymmetry 0.14) at Ho1 and +11.1 (asymmetry 0.73) at Ho2. That isn't given as a value, since the 4f electrons are frozen as a round shell, which leaves out their own gradient.", "By Löwdin's projections in our DFT code, Pt's d orbitals hold 8.94 electrons, and dxy + dx²−y² − (dxz + dyz)/2 − dz² is +0.02, with z along the axis of Vzz. These counts move charge from anions to cations, so they compare only between sites with like neighbours, and to about 0.03 electron. A positive imbalance makes Vzz more positive, but uneven p orbitals, which aren't counted, often outweigh it.", "The gradient at Pt is what is left of large parts that cancel.", "The remaining notes are on the crystal's structure and ground state.", "The magnetic order is undecided, since the lowest states are too close to rank with confidence. DFT often gives a metal weak moments, outside its 4f shells, that the real one lacks, so this one's may not be real.", "We don't give the energy above the hull, which is in doubt."]}, "run_times": {"this_property": ["Our DFT code, r²SCAN single point with electric field gradients (16 atoms, 448 k-points, spin-polarised): 2.4 min on 16 vCPUs (Intel Xeon).", "Our DFT code, r²SCAN single point with electric field gradients on a coarser k-mesh as a check (16 atoms, 240 k-points, spin-polarised): 4.9 min on 16 vCPUs (Intel Xeon).", "Our DFT code, r²SCAN single point (16 atoms, 240 k-points, spin-polarised): 87 s on 16 vCPUs (AMD EPYC).", "Together these used 2.3 vCPU-hours."]}}